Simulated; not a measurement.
{"formula": "CrV3O8", "space_group": "Cm", "property": "band gap and magnetic moments under pressure", "method": {"name": "r²SCAN+U (U = 1 eV on Cr and 1 eV on V), from cells of slightly less and more volume with the shape and atoms relaxed, at 0 K", "program": "dft", "known_error": "In our tests of r²SCAN on nine mostly stiff crystals without moments, the gap's dE/d ln V was on average 1.0 eV from the measured one and its dE/dP 7 meV per GPa, though a soft crystal's error per GPa can be many times that, and those tests say nothing of a magnet's slopes."}, "notes": ["The remaining notes are on the crystal's structure and ground state.", "In our tests on oxides, the gap in r²SCAN with a U missed measured ones by 0.5 eV on average, and was about as often too wide as too narrow.", "r²SCAN+U can choose the wrong magnetic order, or give one to a crystal that really has none."], "caution": "Some of these results are doubtful; see the notes after them.", "values": {"gap_slope_with_pressure_meV_per_GPa": -3.7, "gap_slope_with_log_volume_eV": 0.63, "least_direct_gap_slope_with_log_volume_eV": 0.22, "log_moment_slope_with_log_volume": 0.31, "hydrostatic_bulk_modulus_GPa": 172}, "structure": {"cell": {"a": 11.92, "b": 3.757, "c": 6.352, "beta": 106.76}, "sites": [["Cr", "2a", 0, 0, 0], ["V", "2a", 0.1068, 0, 0.5846], ["V", "2a", 0.3041, 0, 0.0112], ["V", "2a", 0.4109, 0, 0.5981], ["O", "2a", 0.0682, 0, 0.3146], ["O", "2a", 0.157, 0, 0.9638], ["O", "2a", 0.2633, 0, 0.6785], ["O", "2a", 0.3503, 0, 0.3265], ["O", "2a", 0.4652, 0, 0.9557], ["O", "2a", 0.5754, 0, 0.62], ["O", "2a", 0.841, 0, 0.0206], ["O", "2a", 0.9512, 0, 0.6654]], "relaxed_in": "r²SCAN+U (U = 1 eV on Cr and 1 eV on V)", "starting_structure": "a calculated one from the Alexandria database"}, "ground_state": {"method": "r²SCAN+U", "program": "dft", "energy_above_hull_meV_per_atom": 28, "band_gap_eV": 0.13, "magnetic_order": "ferromagnetic"}, "notes_on_the_results": {"notes": ["With 1% less and more volume (steps of 0.01 in ln V), and the shape and atoms relaxed, in the same magnetic order, the pressure changes by +1.77 and −1.67 GPa, which is a bulk modulus of 172 GPa. Each 1% of volume changes a by 0.35%, b by 0.27% and c by 0.39%, and the angles too.", "The r²SCAN+U gap changes by −7 meV when squeezed and by +6 meV when stretched, so dE/d ln V is 0.63 eV and dE/dP is −3.7 meV per GPa.", "The least direct gap changes by −3 meV when squeezed and by +2 meV when stretched, so its dE/d ln V is 0.22 eV and its dE/dP is −1.3 meV per GPa.", "The integral of the spin density's size, which is 0.51 μB per atom, changes by −0.31% when squeezed and by +0.31% when stretched, so d ln m/d ln V is 0.31. The net moment doesn't change.", "A slope of under 1 eV in the volume is within the method's error, so even its sign is unsure.", "The remaining notes are on the crystal's structure and ground state.", "Learned potentials relaxed some other structures of this formula and put them higher, and DFT didn't calculate them, so one may still be lower."]}, "run_times": {"this_property": ["r²SCAN+U relaxation in a fixed cell, 7 runs (12 atoms, 288 k-points, spin-polarised): from 22 s (2 steps) to 70 s (7 steps) on 16 vCPUs (AMD EPYC), summing to 5.6 min.", "r²SCAN+U single point with band energies, 3 runs (12 atoms, 288 k-points, bands at 286 k-points, spin-polarised): 32 to 33 s each on 16 vCPUs (AMD EPYC), summing to 97 s.", "Together these used 1.9 vCPU-hours."]}}